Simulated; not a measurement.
{"formula": "Mg3Rh2IrIn3", "space_group": "P-62m", "property": "Bader charges", "method": {"name": "r²SCAN, with Bader's analysis of the density", "program": "our DFT code", "known_error": "In our tests on over 100 crystals, our DFT code's and VASP's mean charges of an element differed by 0.01 e in the median, and by about 0.3 e at most, in perchlorates, where our DFT code's match a calculation with all the electrons."}, "notes": ["A Bader charge is not an oxidation state: in a salt it's usually smaller, and in an alloy it also counts how the atoms share the space.", "Our own script averages the atoms' charges, and gives any maximum of the density on a bond between two like atoms of a non-metal or metalloid to those atoms.", "Electrons between the atoms, as in an electride, count as an atom's unless the density has a maximum there.", "The values leave out spin–orbit coupling."], "structure": {"cell": {"a": 7.589, "c": 3.15}, "sites": [["Mg", "3f", 0.279, 0, 0], ["Rh", "2c", "1/3", "2/3", 0], ["Ir", "1b", 0, 0, 0.5], ["In", "3g", 0.62, 0, 0.5]], "relaxed_in": "r²SCAN", "starting_structure": "a calculated one from the Alexandria database"}, "values": {"mean_charges_e": {"Mg": 1.57, "Rh": -1.29, "Ir": -2.41, "In": 0.09}, "mean_basin_volumes_Å3": {"Mg": 5.7, "Rh": 23.7, "Ir": 30.4, "In": 20.7}}, "ground_state": {"method": "r²SCAN", "program": "our DFT code", "energy_above_hull_meV_per_atom": 75, "magnetic_order": "none"}, "run_times": {"this_property": ["Our DFT code, r²SCAN single point with Bader charges (9 atoms, 784 k-points): 31 s on 4 vCPUs (AMD EPYC)."]}}